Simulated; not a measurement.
{"material": "amorphous SiO₂/largely crystalline HfO₂ with an oxide layer of 50% Ca and 50% Na", "family": "dipole layers between amorphous silica and largely crystalline hafnia", "design": {"dopant": "Na", "codopant": "Ca", "share": 50}, "added_cations_1e14_per_cm2": {"Ca": 3.63, "Na": 3.63}, "method": "Learned potentials made this structure. NEP89 quenched the two films, and PET-MAD relaxed them, and then, with every mass set to 25 u, melted the middle of the stack at 5000 K, held it at 3200 K for 4.5 ps, cooled it to 1400 K in 9 ps and then to 100 K, and relaxed it. r²SCAN at 500 eV (PAW, Γ point, dipole correction) then relaxed it for up to 12 steps, towards 0.12 eV/Å. Atoms tagged 0 stayed where the potentials put them, and those tagged 2 moved as one body. The undoped stacks' and crystalline oxides' values were calculated beforehand in the DFT code, with the same PAW files. A threshold shift is the vacuum step of a blank, which is the same stack with a layer of HfO₂, less this stack's.", "check_against_measurements": "This method missed its check: for six elements, differences between mean shifts were 0.32 V off, where 0.25 was allowed and predicting no change gives 0.44. That supports a large change's direction, and not its size. The other quantities are unchecked. No measured shift was compared for Ca. No measured shift was compared for Na.", "limits": "There is no silicon channel, gate metal or fixed charge, and the layer was put at the interface by hand. The potentials have no explicit long-range electrostatics. PET-MAD's energies favour large dipoles more than r²SCAN's do, so it probably exaggerates differences between layers. The slab's free faces can set its gap. The melt's height is fixed by an assumed volume for each oxide, which the added thickness mostly repeats.", "note": "This is one small glass. Its step scatters from glass to glass by 0.6 to 1.2 V, depending on the layer, so only the mean of many is a prediction. A state's shares are as the DFT code divides it among the atoms, and another division would give other shares.", "zero_of_the_shifts": "The blank only adds HfO₂ to HfO₂, which should shift nothing, yet its vacuum step lies 0.26 ± 0.05 V from that of the stack with no layer, for an unknown cause. So the zero of these shifts is unsure by about that much, and those from the blank were mostly more negative than the measured ones.", "threshold_shift_of_all_cells_V": {"mean": -1.185, "standard_error": 0.087, "cells": 128, "mean_from_the_stack_with_no_layer": -0.92}, "r2SCAN": {"vacuum_step_hafnia_less_silica_eV": 0.194, "slab_gap_eV": 3.484, "highest_filled_state_shares": {"O": 0.92, "Si": 0.0, "Hf": 0.06, "Na": 0.01, "Ca": 0.01}, "lowest_empty_state_shares": {"O": 0.64, "Si": 0.2, "Hf": 0.0, "Na": 0.13, "Ca": 0.03}, "threshold_shift_V": -2.019, "largest_force_left_eV_per_angstrom": 0.33, "dopants": {"Ca": {"effective_coordination_number": 4.66, "oxygen_bond_angstrom": 2.321, "share_of_its_oxygens_on_Si": 0.59, "share_of_its_oxygens_on_Hf": 0.53}, "Na": {"effective_coordination_number": 3.47, "oxygen_bond_angstrom": 2.332, "share_of_its_oxygens_on_Si": 0.79, "share_of_its_oxygens_on_Hf": 0.29}}, "Si_O_Si_bridges": 43, "oxygens_on_one_Si": 10, "O_O_bonds": 0}, "structure_from_the_learned_potentials": {"cell_angstrom": [10.5, 10.5, 28.0], "elements": "O Si O O O O O O Si Si O O O Si O O O Si O O Si O O O Si Si O Si Si Si Si O O O O O O Si Si O Si O Si O O O O O Si Si O O O Si O O O Si O O Si O Si O O Si Si O O O O O Hf O O O Hf O O O O O O O O O Hf O Hf O O O O O O O Hf O O O O O Hf O Hf O O O Hf O Hf Hf Hf O O O Hf O Hf Hf O O O Hf Hf O Hf O Hf O O Hf O O O Hf O Hf Hf Hf O Hf O O Na O O Ca Na Ca O Na Ca O O Na Ca O", "tags": "11000011000111110101000110110001100010001001010111000100100101010110100021211122221122221212212211122111121222221212111121122122212211111212211111111111111111", "positions_angstrom": [[2.727, 4.855, 14.557], [0.625, 1.37, 9.119], [7.84, 9.416, 5.522], [8.157, 5.403, 7.311], [1.144, 0.239, 5.768], [3.814, 4.537, 5.509], [6.662, 8.927, 10.318], [6.918, 0.919, 9.511], [5.002, 1.686, 6.044], [2.759, 5.348, 6.472], [5.724, 2.92, 5.298], [0.582, 9.175, 12.115], [4.51, 10.46, 9.752], [1.236, 0.145, 11.913], [8.267, 5.057, 11.888], [6.481, 7.038, 12.218], [7.448, 3.324, 8.82], [9.704, 5.174, 11.215], [1.737, 1.59, 7.891], [2.707, 0.19, 12.496], [8.158, 5.497, 5.684], [0.932, 2.723, 5.57], [3.029, 6.828, 5.89], [9.389, 5.055, 9.62], [9.934, 8.202, 11.536], [9.995, 9.21, 8.574], [9.86, 8.492, 9.96], [0.585, 2.888, 12.94], [6.322, 9.556, 6.088], [4.019, 7.942, 6.506], [8.679, 4.283, 8.361], [5.286, 5.605, 9.848], [10.383, 6.634, 11.627], [1.177, 5.092, 6.37], [6.14, 9.698, 7.706], [0.122, 8.522, 5.526], [0.208, 1.349, 12.405], [4.744, 5.787, 8.368], [5.435, 4.437, 5.753], [9.903, 0.354, 8.624], [6.993, 5.584, 12.743], [5.652, 0.36, 5.428], [0.051, 3.935, 6.148], [5.824, 4.56, 12.23], [9.838, 3.474, 7.543], [5.315, 2.935, 10.106], [8.956, 8.503, 7.562], [1.489, 0.424, 10.257], [3.06, 3.267, 14.398], [6.24, 2.281, 8.932], [4.578, 7.365, 7.942], [5.369, 8.294, 5.674], [9.338, 4.465, 5.194], [6.893, 8.584, 11.929], [8.583, 6.984, 5.283], [2.973, 9.179, 6.415], [0.022, 2.559, 9.892], [1.333, 9.26, 6.372], [5.412, 1.902, 7.589], [4.632, 2.87, 14.503], [9.041, 8.372, 5.94], [6.199, 9.602, 12.924], [1.845, 1.586, 6.271], [8.532, 8.595, 12.194], [5.596, 4.886, 7.315], [4.926, 4.381, 10.903], [5.982, 10.04, 9.328], [3.397, 1.702, 5.861], [0.215, 4.135, 11.944], [3.217, 5.222, 8.054], [0.969, 8.95, 7.929], [6.674, 5.241, 5.054], [6.252, 7.72, 22.52], [2.226, 2.809, 13.044], [10.208, 5.981, 22.893], [0.844, 5.702, 19.15], [9.523, 9.495, 17.218], [0.581, 3.524, 17.619], [2.15, 9.477, 22.94], [4.955, 9.469, 22.889], [2.469, 4.222, 21.116], [10.25, 4.233, 20.93], [3.109, 7.664, 14.057], [8.589, 2.6, 19.246], [2.151, 5.972, 22.934], [7.725, 0.723, 21.129], [6.251, 0.72, 22.516], [7.397, 9.474, 22.946], [2.195, 4.307, 18.587], [10.256, 0.724, 20.933], [7.44, 5.529, 14.274], [10.201, 2.485, 22.884], [2.475, 0.722, 21.125], [6.225, 6.152, 18.296], [5.006, 7.714, 20.931], [7.728, 7.727, 21.135], [4.406, 9.66, 17.582], [3.403, 4.191, 11.173], [3.848, 3.864, 17.458], [4.998, 4.219, 20.923], [2.145, 2.476, 22.935], [3.306, 0.851, 17.599], [7.324, 0.932, 18.815], [0.321, 0.489, 17.954], [4.573, 2.164, 16.444], [10.258, 7.738, 20.94], [3.617, 5.734, 19.27], [7.722, 4.228, 21.123], [3.589, 5.971, 21.406], [7.392, 2.474, 22.935], [8.84, 5.977, 21.419], [1.001, 4.226, 22.513], [3.52, 6.565, 15.55], [5.004, 0.716, 20.928], [3.393, 8.07, 17.036], [4.954, 5.965, 22.885], [7.347, 7.765, 18.895], [2.083, 5.916, 16.975], [1.967, 7.344, 18.509], [7.095, 5.779, 16.243], [4.95, 2.472, 22.882], [8.044, 7.848, 17.058], [5.434, 6.725, 15.661], [1.007, 7.727, 22.523], [1.002, 0.726, 22.518], [6.046, 9.465, 18.648], [3.591, 9.473, 21.412], [7.397, 5.97, 22.944], [8.835, 2.477, 21.41], [8.623, 6.11, 19.377], [10.207, 9.485, 22.904], [3.585, 2.473, 21.405], [5.746, 2.143, 18.379], [8.015, 0.531, 17.114], [8.538, 9.499, 19.296], [9.568, 4.438, 18.685], [5.049, 0.167, 15.917], [6.247, 4.221, 22.511], [1.905, 0.683, 19.018], [8.844, 9.477, 21.424], [2.476, 7.725, 21.128], [5.386, 4.369, 18.605], [2.621, 2.503, 19.443], [0.491, 8.234, 17.77], [2.403, 5.862, 12.449], [2.957, 9.406, 19.252], [2.549, 2.356, 15.656], [3.453, 1.79, 10.978], [7.518, 10.228, 14.892], [0.371, 1.569, 15.967], [10.45, 3.158, 14.371], [8.716, 1.632, 10.799], [0.394, 4.935, 15.727], [9.892, 10.088, 15.45], [8.962, 5.048, 16.898], [2.815, 9.179, 9.363], [4.16, 9.611, 13.854], [6.252, 4.053, 16.769]]}, "structure_after_r2SCAN": {"cell_angstrom": [10.5, 10.5, 28.0], "elements": "O Si O O O O O O Si Si O O O Si O O O Si O O Si O O O Si Si O Si Si Si Si O O O O O O Si Si O Si O Si O O O O O Si Si O O O Si O O O Si O O Si O Si O O Si Si O O O O O Hf O O O Hf O O O O O O O O O Hf O Hf O O O O O O O Hf O O O O O Hf O Hf O O O Hf O Hf Hf Hf O O O Hf O Hf Hf O O O Hf Hf O Hf O Hf O O Hf O O O Hf O Hf Hf Hf O Hf O O Na O O Ca Na Ca O Na Ca O O Na Ca O", "tags": "11000011000111110101000110110001100010001001010111000100100101010110100021211122221122221212212211122111121222221212111121122122212211111212211111111111111111", "positions_angstrom": [[2.248, 4.617, 14.386], [0.639, 1.352, 9.119], [7.84, 9.416, 5.522], [8.157, 5.403, 7.311], [1.144, 0.239, 5.768], [3.814, 4.537, 5.509], [6.543, 8.853, 10.245], [6.876, 0.897, 9.514], [5.002, 1.686, 6.044], [2.759, 5.348, 6.472], [5.724, 2.92, 5.298], [0.53, 9.038, 12.066], [4.454, 10.466, 9.708], [1.146, 0.02, 11.842], [8.077, 4.722, 11.882], [6.623, 6.928, 12.082], [7.448, 3.324, 8.82], [9.494, 5.092, 11.247], [1.737, 1.59, 7.891], [2.603, 0.063, 12.456], [8.158, 5.497, 5.684], [0.932, 2.723, 5.57], [3.029, 6.828, 5.89], [9.306, 5.068, 9.635], [9.772, 8.193, 11.523], [9.995, 9.21, 8.574], [9.834, 8.434, 9.928], [0.318, 2.711, 12.765], [6.322, 9.556, 6.088], [4.019, 7.942, 6.506], [8.679, 4.283, 8.361], [5.208, 5.578, 9.867], [10.0, 6.592, 11.721], [1.177, 5.092, 6.37], [6.14, 9.698, 7.706], [0.122, 8.522, 5.526], [0.004, 1.152, 12.228], [4.744, 5.787, 8.368], [5.435, 4.437, 5.753], [9.903, 0.354, 8.624], [6.884, 5.464, 12.743], [5.652, 0.36, 5.428], [0.051, 3.935, 6.148], [5.595, 4.565, 12.285], [9.838, 3.474, 7.543], [5.312, 2.916, 10.124], [8.956, 8.503, 7.562], [1.466, 0.34, 10.207], [2.617, 3.045, 14.34], [6.23, 2.281, 8.943], [4.578, 7.365, 7.942], [5.369, 8.294, 5.674], [9.338, 4.465, 5.194], [6.787, 8.52, 11.852], [8.583, 6.984, 5.283], [2.973, 9.179, 6.415], [0.036, 2.542, 9.888], [1.333, 9.26, 6.372], [5.412, 1.902, 7.589], [4.146, 2.559, 14.554], [9.041, 8.372, 5.94], [5.914, 9.409, 12.827], [1.845, 1.586, 6.271], [8.404, 8.806, 12.088], [5.596, 4.886, 7.315], [4.813, 4.338, 10.894], [5.926, 10.031, 9.31], [3.397, 1.702, 5.861], [0.104, 4.112, 11.904], [3.217, 5.222, 8.054], [0.969, 8.95, 7.929], [6.674, 5.241, 5.054], [5.422, 7.436, 22.345], [1.948, 2.6, 12.896], [9.378, 5.697, 22.719], [0.13, 5.326, 18.899], [8.878, 9.187, 17.007], [-0.132, 3.164, 17.408], [1.32, 9.193, 22.766], [4.125, 9.184, 22.715], [1.639, 3.938, 20.942], [9.419, 3.949, 20.755], [2.691, 7.376, 13.896], [7.868, 2.279, 19.087], [1.321, 5.687, 22.76], [6.894, 0.439, 20.954], [5.42, 0.436, 22.342], [6.566, 9.189, 22.772], [1.529, 3.974, 18.236], [9.425, 0.44, 20.758], [7.309, 5.47, 14.272], [9.37, 2.2, 22.709], [1.644, 0.438, 20.951], [5.244, 6.272, 18.123], [4.175, 7.43, 20.757], [6.897, 7.443, 20.961], [3.68, 9.336, 17.542], [3.286, 4.07, 11.083], [3.427, 3.636, 17.336], [4.168, 3.935, 20.749], [1.314, 2.192, 22.761], [2.428, 0.442, 17.343], [6.681, 0.611, 18.583], [-0.428, 0.185, 17.785], [3.803, 1.693, 16.418], [9.427, 7.454, 20.766], [2.812, 5.489, 19.109], [6.891, 3.944, 20.949], [2.759, 5.687, 21.232], [6.562, 2.189, 22.76], [8.009, 5.693, 21.245], [0.171, 3.941, 22.339], [3.004, 6.263, 15.408], [4.174, 0.432, 20.754], [2.831, 7.686, 16.935], [4.124, 5.68, 22.711], [6.609, 7.563, 18.793], [1.462, 5.568, 16.753], [1.287, 6.991, 18.326], [6.692, 5.694, 16.249], [4.12, 2.188, 22.708], [7.35, 7.574, 16.908], [4.916, 6.088, 15.374], [0.177, 7.443, 22.349], [0.171, 0.442, 22.343], [5.355, 9.222, 18.562], [2.76, 9.188, 21.237], [6.566, 5.686, 22.77], [8.004, 2.193, 21.235], [7.747, 5.775, 19.17], [9.376, 9.201, 22.73], [2.755, 2.189, 21.231], [5.027, 1.548, 18.011], [7.383, 0.208, 16.877], [7.85, 9.23, 19.108], [8.833, 4.156, 18.451], [4.312, -0.267, 15.824], [5.417, 3.937, 22.337], [1.133, 0.396, 18.861], [8.013, 9.193, 21.249], [1.645, 7.441, 20.954], [4.756, 4.411, 18.588], [1.938, 2.202, 19.191], [-0.153, 7.92, 17.551], [2.116, 5.603, 12.326], [2.185, 9.108, 19.092], [1.893, 2.218, 15.542], [3.446, 1.692, 11.041], [7.069, 10.206, 14.683], [-0.242, 1.29, 15.803], [10.002, 2.872, 14.114], [8.699, 1.486, 10.716], [-0.198, 4.697, 15.432], [9.313, 9.78, 15.253], [8.585, 4.987, 16.676], [2.815, 9.098, 9.396], [3.854, 9.248, 13.781], [6.227, 4.051, 17.34]]}, "run_times": ["melt and quench of 2 cells with the learned potential PET-MAD, 64 runs (158 atoms): 2,185 to 5,118 s each on 4 vCPUs (AMD EPYC, Intel Xeon).", "r²SCAN relaxation, 128 runs (158 atoms): 114 to 1,376 s each on 16 vCPUs (AMD EPYC, Intel Xeon).", "HSE06 single point, 4 runs (158 atoms): 381 to 628 s each on 16 vCPUs (AMD EPYC)."]}